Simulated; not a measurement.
{"formula": "CaTiF6", "space_group": "Fm-3m", "property": "quasiparticle band gap", "method": {"name": "G₀W₀ from r²SCAN with the DFT code's correction for the incomplete basis, without phonons or spin–orbit coupling", "program": "The DFT code, with the basis correction from", "known_error": "In our tests on 28 compounds of Ti, V or Cr, G₀W₀ from r²SCAN with the basis correction and the self-energy's diagonal alone missed 9 measured band gaps by 0.3 eV on average (by 6% in the median) and by 0.9 at worst, and was too wide in 7 and too narrow in 2. It lay from 0.27 eV below to 2.61 eV above the 19 measured optical gaps, which excitons can lower, and differed from them by 32% in the median. Spin–orbit coupling was included in 24 of those tests. We have no test on halides of early transition metals."}, "notes": ["Excitons absorb light below this gap: in our calculations on halides by 0.1 eV in a network with a narrow gap, as in PbI₂, and by 0.5 to 2.3 eV where the gap is wide or the complexes are separate, as in NaCl, LiF and Cs₂TiBr₆.", "The remaining notes are on the crystal's structure and ground state.", "A measured crystal that otherwise matches it is reported with a distortion to a lower symmetry, which the calculated one lacks."], "values": {"band_gap_eV": 9.36, "gap_type": "direct, or nearly so", "valence_top_at": "Γ", "conduction_bottom_at": "Γ", "least_direct_gap_eV": 9.36, "numerical_error_eV": 0.25, "quasiparticle_weight_at_valence_top": 0.77, "quasiparticle_weight_at_conduction_bottom": 0.78, "gap_between_the_same_states_in_r²SCAN_eV": 5.39, "gap_between_the_same_states_with_bare_exchange_eV": 21.1}, "structure": {"cell": {"a": 8.241}, "sites": [["Ca", "4a", 0, 0, 0], ["Ti", "4b", 0.5, 0.5, 0.5], ["F", "24e", 0.2731, 0, 0]], "relaxed_in": "r²SCAN", "starting_structure": "a measured one from the Crystallography Open Database"}, "ground_state": {"method": "r²SCAN", "program": "dft", "energy_above_hull_meV_per_atom": 0, "band_gap_eV": 5.39, "magnetic_order": "none"}, "notes_on_the_results": {"notes": ["Other k-points, in another valley or along a flat band, lie so near an edge in energy that whether the gap is direct is too close to tell. Taken at face value, the valence band is 0.01 eV lower at X than at Γ, and the conduction band is 0.01 eV higher at X than at Γ.", "On 50 k-points, with the screening and the empty bands cut off at 100 eV, G₀W₀'s gap is an unconverged 9.56 eV between the final edge states. Extrapolating the mesh, from 16 and 50 points, changes that by 0.00 eV. The DFT code's own correction for the incomplete basis, taken from two further runs on that finer mesh, one without it and one with it and with the program's own choice of bands and screening cutoff, changes it by −0.19 eV. The numerical error is about ±0.25 eV, mostly from the basis. The basis's share of that error isn't measured for this crystal, but is taken as 40% of the correction, and at least 0.25 eV.", "Leaving out phonons usually makes so wide a gap wider than the real one, but G₀W₀ itself can fall short here, and the two errors then partly cancel: against measured gaps with the phonons' narrowing removed, G₀W₀ from r²SCAN (with an extrapolated basis) was 0.3 eV too narrow in MgO and 0.9 in LiF.", "The compact d levels of Ti converge very slowly with the basis in GW, so where they form a band edge, the gap rests on the DFT code's correction for that basis, and may be off by a few tenths of an eV. Its accuracy isn't established for Ti, where the error may be larger.", "As is usual, this G₀W₀ takes only the self-energy's diagonal, and linearises the quasiparticle equation. The weights Z are from the runs without the basis correction.", "The DFT code gives the quasiparticle levels and their correction for the basis, and our own scripts extrapolate them in k-points and interpolate them onto a denser mesh of k-points.", "The remaining notes are on the crystal's structure and ground state.", "The crystal's relaxation began in space group R-3m with 8 atoms in the primitive cell, and ended within 0.03 Å of the higher symmetry of space group Fm-3m."]}, "run_times": {"this_property": ["G₀W₀@r²SCAN quasiparticle energies with their ground state, 2 runs (8 atoms, 350 bands, 100 eV screening cutoff): 10 s (16 k-points) and 23 s (50 k-points) on 4 vCPUs (AMD EPYC).", "r²SCAN single point with band energies (8 atoms, 4×4×4 k-mesh, bands at 10 k-points): 7 s on 4 vCPUs (AMD EPYC).", "G₀W₀@r²SCAN quasiparticle energies without the basis correction, with their ground state (8 atoms, 50 k-points, 350 bands, 100 eV screening cutoff): 1.9 min on 4 vCPUs (Intel Xeon).", "G₀W₀@r²SCAN quasiparticle energies with the basis correction, with their ground state (8 atoms, 50 k-points, 227 bands, 100 eV screening cutoff): 2.3 min on 4 vCPUs (Intel Xeon).", "Together these used 19 vCPU-minutes."]}}